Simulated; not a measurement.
{"formula": "ZnIn3AsSe4", "space_group": "P1", "property": "piezoelectric response", "method": {"name": "r²SCAN+rVV10, from the Berry phases and stresses of strained cells, the Born charges and the vibrations at Γ, at 0 K, with the response to a field in r²SCAN", "program": "dft", "known_error": "In our tests of r²SCAN on three crystals like wurtzite, d₃₃ was 2 to 20% from the measured one, and a soft crystal's coefficients, or those whose electrons' and atoms' parts largely cancel, can be much further off."}, "notes": ["The coefficients are the independent ones of one domain, in Voigt's notation, with x along a and y in the plane of a and b. e is for a held strain, and d for a free crystal. Both change sign in the inverted crystal.", "The remaining notes are on the crystal's structure and ground state.", "The gap in r²SCAN+rVV10 is typically 20 to 30% too narrow, by our tests."], "caution": "Some of these results are doubtful; see the notes after them.", "values": {"largest_longitudinal_e_C_per_m2": 0.23, "largest_longitudinal_d_pC_per_N": 3.9, "largest_shear_d_pC_per_N": 6.3, "size_of_hydrostatic_d_pC_per_N": 1.4, "largest_longitudinal_g_mV_m_per_N": 40.2, "largest_thickness_coupling_k2_percent": 0.7, "largest_shear_thickness_coupling_k2_percent": 1.1, "largest_clamped_film_e31f_C_per_m2": 0.19, "largest_harvesting_figure_GPa": 0.35, "e_C_per_m2": {"e11": -0.02, "e12": 0.09, "e13": -0.13, "e14": 0.08, "e15": 0.03, "e16": 0.02, "e21": 0.03, "e22": 0.04, "e23": 0.04, "e24": 0.01, "e25": 0.1, "e26": 0.11, "e31": 0.05, "e32": 0.04, "e33": 0.0, "e34": 0.03, "e35": -0.1, "e36": 0.12}, "d_pC_per_N": {"d11": -0.3, "d12": 1.6, "d13": -1.9, "d14": 3.4, "d15": 1.2, "d16": 0.9, "d21": 0.0, "d22": 0.4, "d23": 0.5, "d24": 0.5, "d25": 3.6, "d26": 3.9, "d31": 1.3, "d32": 0.0, "d33": -0.4, "d34": 1.6, "d35": -3.5, "d36": 4.0}}, "structure": {"cell": {"a": 5.804, "b": 7.1, "c": 7.135, "alpha": 80.23, "beta": 66.01, "gamma": 66.07}, "sites": [["Zn", "1a", 0, 0, 0], ["In", "1a", 0.4169, 0.3847, 0.8057], ["In", "1a", 0.6292, 0.5931, 0.1942], ["In", "1a", 0.823, 0.7948, 0.5971], ["As", "1a", 0.4395, 0.711, 0.9032], ["Se", "1a", 0.0752, 0.2676, 0.1227], ["Se", "1a", 0.2693, 0.462, 0.488], ["Se", "1a", 0.6455, 0.9208, 0.2978], ["Se", "1a", 0.9034, 0.0997, 0.6841]], "relaxed_in": "r²SCAN+rVV10", "starting_structure": "a calculated one from the Materials Project"}, "ground_state": {"method": "r²SCAN+rVV10", "program": "dft", "energy_above_hull_meV_per_atom": 6, "magnetic_order": "none"}, "notes_on_the_results": {"notes": ["Elastic constants, with the atoms free and no field: C₁₁ = 49.8, C₁₂ = 30.1, C₁₃ = 28.1, C₂₂ = 68.7, C₂₃ = 17.9, C₃₃ = 65.9, C₄₄ = 16.4, C₅₅ = 28.7 and C₆₆ = 29.4 GPa, among others.", "The longitudinal e is largest in size along (x, y, z) = (0.57, 0.75, 0.35), at +0.23 C/m². Of that, −0.63 comes from the electrons with the atoms held, and +0.86 from the atoms' shifts.", "A plate's most nearly longitudinal thickness vibration has a coupling k² of up to 0.7%, with the plate's normal along (x, y, z) = (0.56, 0.73, 0.39). Along it, the static permittivity with the cell held is 10.9, and the stiffness against stretching is 75 GPa. A shear thickness vibration's k² is up to 1.1%, with the normal along (x, y, z) = (0.67, 0.24, 0.70). Its motion is along (x, y, z) = (0.15, 0.92, −0.37), with an e of 0.17 C/m² in size and a stiffness at zero field of 28.0 GPa. The static permittivity along that normal is 11.0.", "In a film that its substrate holds in the plane, the transverse coefficient e₃₁,f, which is the charge on its faces for a stretch in the plane, is up to 0.19 C/m² in size, with the film's normal along (x, y, z) = (−0.09, 0.36, 0.93). With that normal, e₃₁,f is +0.19 C/m² for a stretch along (x, y, z) = (0.74, 0.65, −0.18), against −0.14 for one across that. Of the +0.19, −0.57 comes from the electrons with the atoms held, and +0.76 from the atoms' shifts. The harvesting figure e₃₁,f²/ε is up to 0.35 GPa, with the normal along (x, y, z) = (−0.09, 0.36, 0.93), where the film's relative permittivity is 11.3.", "In size, the largest longitudinal d is 3.9 pC/N, along (x, y, z) = (0.58, 0.73, 0.37). The largest voltage coefficient g of a plate with electrodes on its faces, which is d over the free crystal's permittivity, both along its normal, is 40.2 mV m/N, along (x, y, z) = (0.58, 0.73, 0.36). The largest shear coefficient of any cut is 6.3 pC/N in size, with the field along (x, y, z) = (0.67, 0.21, 0.72), and the shear in a plane that contains the field. The hydrostatic coefficient, which is the polarisation that an equal pressure on all sides gives, is 1.4 pC/N in size.", "The electrons' and the atoms' parts largely cancel, so e and the figures that follow from it are rough.", "A run warned that its k-mesh is coarse for the Berry phase, since the states at two neighbouring points overlap by only 0.78. So e and the figures that follow from it may be off, by an amount that we haven't tested."]}, "run_times": {"this_property": ["r²SCAN+rVV10 finite-difference Γ-point phonons with their ground state (9 atoms, 120 k-points): 15 s on one H100 GPU.", "r²SCAN DFPT permittivity and Born charges with their ground state (9 atoms, 120 k-points, 336-point k-mesh for the density and further k-points of its own for the field's response): 2.0 min on 16 vCPUs (AMD EPYC).", "r²SCAN+rVV10 single point with Berry-phase polarisation, 11 runs (9 atoms, 150 k-points): 34 to 90 s each on 4 vCPUs, summing to 10 min.", "r²SCAN+rVV10 single point with Berry-phase polarisation, 2 runs (9 atoms, 150 k-points): 18 to 28 s each on 16 vCPUs.", "Together these used 86 vCPU-minutes and 15 s of an H100."]}}